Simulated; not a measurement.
{"formula": "MgTa2O6", "space_group": "P4_2/mnm", "property": "thermal expansion", "method": {"name": "the quasi-harmonic approximation to first order (Grüneisen's relation), by finite displacements in r²SCAN", "program": "The DFT code for the forces and stresses, with our own scripts for the phonons and their sums", "known_error": "In our test of r²SCAN on 31 insulators without moments, mostly simple and all bonded in three dimensions, the mean coefficient near 300 K was typically 9% from the measured one, and nine in ten were within 20%, while the seven whose axes were compared, all uniaxial, were typically 1 × 10⁻⁶/K off along an axis and 4 at worst, which a crystal that expands more may exceed."}, "notes": ["The phonons are frozen waves at 3 special wavevectors, in supercells of up to 36 atoms, with the crystal pulled and pushed by up to 0.8%.", "The modes and the stiffness are kept as at 0 K, so above 300 K a real crystal's coefficient usually rises further than these do.", "The full quasi-harmonic approximation, which lets the crystal soften as it swells, tends to overshoot in insulators. Here the full approximation takes each frequency as a straight line in the strain. In our test on seven cubic crystals, a fifth to a third of its rise over the first-order value came from that simplification.", "The listed modes are at the volume of 0 K, and their Grüneisen parameters are for pressure from all sides. A single mode's is less sure than a group's, above all at a low frequency.", "Left out are defects, melting and other changes of phase, and any anharmonicity beyond the modes' shift with strain.", "A mean coefficient is over the directions, and at one temperature unless a range is named. The bulk moduli are Reuss's bound. Those at 0 and 300 K are the static lattice's at those temperatures' volumes, so they have only the softening that comes from swelling. The modes are grouped by frequency, and their Grüneisen parameters are weighted by heat capacity. Those, the thermal pressures and any compliances are at the volume of 0 K with zero-point motion, and the mean coefficient is the thermal pressure over three times the modulus there.", "The values leave out spin–orbit coupling.", "The remaining notes are on the crystal's structure and ground state.", "A real form can lie above another if it is made at high pressure or temperature. DFT can also misrank two forms, as r²SCAN puts rutile above anatase, and hcp Co above bcc.", "In a wide-gap oxide of Ti, V, Nb, Ta, Mo or W, the gap in r²SCAN is typically 0 to 15% below the measured edge of absorption, by our tests."], "structure": {"cell": {"a": 4.724, "c": 9.191}, "sites": [["Mg", "2a", 0, 0, 0], ["Ta", "4e", 0, 0, 0.3322], ["O", "4f", 0.3106, 0.3106, 0], ["O", "8j", 0.2977, 0.2977, 0.3244]], "relaxed_in": "r²SCAN", "starting_structure": "a measured one from the Crystallography Open Database"}, "values": {"mean_linear_expansion_at_300_K_1e-6_per_K": 6.9, "expansion_by_axis_at_300_K_1e-6_per_K": {"a": 5.8, "b": 5.8, "c": 9.0}, "thermal_pressure_by_axis_at_300_K_MPa_per_K": {"a": 3.5, "b": 3.5, "c": 5.1}, "compliances_at_0_K_per_TPa": {"S11 + S12": 2.86, "S13": -0.85, "S33": 2.96}, "mean_linear_expansion_by_temperature_1e-6_per_K": {"100 K": 3.2, "200 K": 5.5, "300 K": 6.9, "400 K": 7.6, "500 K": 8.0, "700 K": 8.4, "1000 K": 8.7, "1300 K": 8.8}, "mean_linear_expansion_from_300_to_1000_K_1e-6_per_K": 8.2, "fully_quasi_harmonic_expansion_at_300_K_1e-6_per_K": 7.4, "mean_gruneisen_parameter_at_300_K": 1.45, "mean_frequency_by_third_of_the_modes_cm-1": {"lowest": 159, "middle": 358, "highest": 614}, "gruneisen_parameter_by_third_of_the_modes": {"lowest": 1.5, "middle": 1.4, "highest": 1.4}, "part_of_mean_expansion_by_third_of_the_modes_1e-6_per_K": {"lowest": 3.0, "middle": 2.3, "highest": 1.5}, "thermal_pressure_at_300_K_MPa_per_K": 3.9, "zero_point_swelling_percent_of_volume": 0.65, "volume_at_300_K_Å3_per_atom": 11.51, "density_at_300_K_g_per_cm3": 7.73, "static_bulk_modulus_GPa": 194, "bulk_modulus_at_0_K_GPa": 190, "bulk_modulus_at_300_K_GPa": 187, "heat_capacity_at_constant_pressure_at_300_K_J_per_K_mol_atoms": 18.8, "specific_heat_at_300_K_J_per_g_K": 0.352, "calculated_wavevectors": [{"at": "Z", "percent_of_zone": 25.0, "modes_as_cm-1_and_gruneisen_parameter": [[27, 11.0], [27, 11.0], [55, 1.1], [55, 1.1], [117, 0.9], [117, 0.9], [120, 0.4], [120, 0.4], [161, -3.2], [161, -3.2], [178, 1.12], [178, 1.12], [206, 0.85], [206, 0.85], [219, 1.85], [219, 1.85], [241, 0.61], [241, 0.61], [277, 2.58], [277, 2.58], [287, 0.06], [287, 0.06], [310, 3.53], [310, 3.53], [312, 0.18], [312, 0.18], [368, 1.68], [368, 1.68], [415, 1.67], [415, 1.67], [426, 0.05], [426, 0.05], [436, 1.86], [436, 1.86], [450, 1.81], [450, 1.81], [452, 1.07], [452, 1.07], [502, 1.58], [502, 1.58], [530, 1.45], [530, 1.45], [562, 1.87], [562, 1.87], [569, 1.23], [569, 1.23], [624, 2.07], [624, 2.07], [694, 1.09], [694, 1.09], [731, 0.68], [731, 0.68], [882, 0.98], [882, 0.98]]}, {"at": "R", "percent_of_zone": 50.0, "modes_as_cm-1_and_gruneisen_parameter": [[63, 4.6], [63, 4.6], [101, 0.0], [101, 0.0], [126, 0.9], [126, 0.9], [128, 1.6], [128, 1.6], [177, 0.68], [177, 0.68], [182, 0.96], [182, 0.96], [219, 0.92], [219, 0.92], [232, 0.11], [232, 0.11], [254, -0.25], [254, -0.25], [270, 1.66], [270, 1.66], [286, 0.25], [286, 0.25], [306, 2.57], [306, 2.57], [341, 0.55], [341, 0.55], [368, 1.96], [368, 1.96], [389, 0.69], [389, 0.69], [398, 1.17], [398, 1.17], [419, 2.14], [419, 2.14], [429, 1.64], [429, 1.64], [449, 1.31], [449, 1.31], [505, 1.25], [505, 1.25], [511, 1.53], [511, 1.53], [564, 1.53], [564, 1.53], [591, 1.75], [591, 1.75], [622, 1.69], [622, 1.69], [670, 1.2], [670, 1.2], [814, 0.96], [814, 0.96], [841, 1.03], [841, 1.03]]}, {"at": "A", "percent_of_zone": 25.0, "modes_as_cm-1_and_gruneisen_parameter": [[28, 15.0], [28, 15.0], [69, 0.5], [69, 0.5], [118, -1.6], [118, -1.6], [128, 0.5], [128, 0.5], [150, 0.8], [150, 0.8], [211, 0.72], [211, 0.72], [243, 1.97], [243, 1.97], [247, -0.07], [247, -0.07], [248, 0.84], [248, 0.84], [267, 1.83], [267, 1.83], [312, -0.56], [312, -0.56], [328, -0.32], [328, -0.32], [347, 3.08], [347, 3.08], [363, 0.72], [363, 0.72], [373, 1.55], [373, 1.55], [394, 2.14], [394, 2.14], [401, 2.82], [401, 2.82], [432, 1.44], [432, 1.44], [432, 1.57], [432, 1.57], [495, 0.96], [495, 0.96], [499, 1.61], [499, 1.61], [500, 1.52], [500, 1.52], [571, 1.68], [571, 1.68], [574, 1.12], [574, 1.12], [682, 1.23], [682, 1.23], [823, 1.05], [823, 1.05], [834, 1.09], [834, 1.09]]}]}, "measured": ["The measured bulk modulus is 205.8 ± 8.4 GPa, at room temperature, by x-ray diffraction under pressure (Jia et al., AIP Advances, 2020).", "Measured: volume 11.38 Å³/atom (diffraction)."], "ground_state": {"method": "r²SCAN", "program": "dft", "energy_above_hull_meV_per_atom": 6, "magnetic_order": "none"}, "notes_on_the_results": {"notes": ["As a check, a set that samples the zone more coarsely (2 special wavevectors, in supercells of up to 36 atoms) gives a mean coefficient of 7.1 × 10⁻⁶/K and a mean Grüneisen parameter of 1.48, both at 300 K. Along an axis the two sets' coefficients differ by up to 0.6 × 10⁻⁶/K. Both sets were chosen by the learned potentials PET-OMAD and PET-OMat, which give 5.1 and 6.7 × 10⁻⁶/K for the mean coefficient at 300 K, on structures that the potentials relaxed and DFT didn't.", "In the coarser set of wavevectors, the Grüneisen parameters of the groups of modes differ by up to 0.11, and their mean frequencies by up to 2%.", "Modes with a negative Grüneisen parameter cancel 5% of what the rest adds to the mean coefficient. In the coarser set that share is 4%.", "In DFT the crystal has no imaginary mode at the wavevectors that were calculated for these numbers, near the volume that zero-point motion gives it. It is stable throughout the zone in the learned potentials PET-OMAD and PET-OMat, on structures that the potentials relaxed and DFT didn't. But in the learned potential PET-MAD, which relaxes the structure in place of DFT, the crystal has an imaginary mode of 37i cm⁻¹ at rest or under a slight strain. None of the distortions that DFT tried, which a separate search in learned potentials chose and which were frozen in with nothing relaxed, lowers its energy by as much as 0.3 meV per atom. If it has a very soft mode after all, so few wavevectors miss what that adds.", "A separate calculation of its harmonic spectrum, by frozen waves, found no imaginary mode at its own wavevectors.", "The remaining notes are on the crystal's structure and ground state.", "The crystal lies 6 meV per atom above another structure of this formula, one built by analogy with a form of CdTa₂O₆, in space group Pbcn."]}, "run_times": {"this_property": ["The learned potential PET-OMAD, relaxation, and quasi-harmonic phonons in supercells (18-atom unit cell): 4.0 min on 4 vCPUs (AMD EPYC).", "The learned potential PET-MAD, relaxation, and quasi-harmonic phonons in supercells (18-atom unit cell): 4.9 min on 4 vCPUs (AMD EPYC).", "The learned potential PET-OMat, relaxation, and quasi-harmonic phonons in supercells (18-atom unit cell): 4.0 min on 4 vCPUs (AMD EPYC).", "The learned potential PET-MAD, search for soft phonons and shears in small supercells, with nothing relaxed (18-atom unit cell, 6 irreducible q-points): 50 s on 4 vCPUs (AMD EPYC).", "The learned potential PET-OMat, search for soft phonons and shears in small supercells, with nothing relaxed (18-atom unit cell, 6 irreducible q-points): 37 s on 4 vCPUs (AMD EPYC).", "r²SCAN single point, 23 runs: from 8 s (18 atoms, 128 k-points) to 23 s (18 atoms, 192 k-points) on 4 vCPUs (AMD EPYC), summing to 4.8 min.", "r²SCAN single point, 74 runs: from 8 s (18 atoms, 192 k-points) to 35 s (36 atoms, 48 k-points) on 16 vCPUs, summing to 27 min.", "Together these used 8.4 vCPU-hours."]}}